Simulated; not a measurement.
{"formula": "CoP2", "space_group": "Pnnm", "property": "electric field gradients and quadrupole couplings", "method": {"name": "r²SCAN", "program": "dft", "known_error": "In our tests on 74 crystals, 83 quadrupole couplings of various elements lay typically 10% from the measured ones, and within 25% four times in five, though small ones can be far off."}, "notes": ["The gradients are for atoms at rest. Vzz is the tensor's principal value of largest size. A coupling is the size of eQVzz/h, for the isotope's tabulated quadrupole moment Q (Stone, IAEA, INDC(NDS)-0833, 2021).", "The remaining notes are on the crystal's structure and ground state.", "A measured crystal that otherwise matches it is reported with a distortion to a lower symmetry, which the calculated one lacks.", "r²SCAN puts the magnetic metals Cr, Fe and Co too low in energy beside many of their compounds, so one that has been made can seem unstable, most of all where that element is among its competing phases."], "caution": "Some of these results are doubtful; see the notes after them.", "structure": {"cell": {"a": 4.755, "b": 5.536, "c": 2.955}, "sites": [["Co", "2a", 0, 0, 0], ["P", "4g", 0.1791, 0.3715, 0]], "relaxed_in": "r²SCAN", "starting_structure": "a calculated one from the Alexandria database"}, "values": {"sites": {"Co": {"Vzz_1e21_V_per_m2": -3.69, "asymmetry": 0.89, "Vzz_axis": "towards a neighbouring P", "isotope": "59Co", "quadrupole_coupling_size_MHz": 37.5, "highest_NQR_line_MHz": 7.35}, "P": {"Vzz_1e21_V_per_m2": -6.19, "asymmetry": 0.46}}}, "ground_state": {"method": "r²SCAN", "program": "dft", "energy_above_hull_meV_per_atom": 36, "magnetic_order": "none"}, "notes_on_the_results": {"notes": ["By Löwdin's projections, Co's d orbitals hold 7.95 electrons, and dxy + dx²−y² − (dxz + dyz)/2 − dz² is −0.02, with z along the axis of Vzz. These counts move charge from anions to cations, so they compare only between sites with like neighbours, and to about 0.03 electron. A positive imbalance makes Vzz more positive, but uneven p orbitals, which aren't counted, often outweigh it.", "At P, a coarser mesh of k-points may change the gradient by up to a quarter, or by 0.04 × 10²¹ V/m² where it is small.", "Where the asymmetry is near 1, Vzz's sign and axis say little.", "The remaining notes are on the crystal's structure and ground state.", "The crystal lies 36 meV per atom above another structure of this formula, a measured one (COD 1536136) in space group P2_1/c."]}, "run_times": {"this_property": ["r²SCAN single point with electric field gradients (6 atoms, 5,016 k-points): 9 s on 16 vCPUs (AMD EPYC).", "r²SCAN single point with electric field gradients (6 atoms, 2,400 k-points): 17 s on 4 vCPUs (AMD EPYC).", "r²SCAN single point (6 atoms, 1,120 k-points): 9 s on 4 vCPUs (AMD EPYC).", "Together these used 4.1 vCPU-minutes."]}}